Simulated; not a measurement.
{"formula": "C24H31BN9Tl", "space_group": "R3m", "property": "effective masses", "method": {"name": "r²SCAN+rVV10 without spin–orbit coupling or phonons, as the bare bands' conductivity masses, averaged over each edge's carriers at 300 K", "program": "The DFT code and BoltzTraP2 26.3.1", "known_error": "We have no test on crystals of molecules or on bands as narrow as its electrons', whose masses depend strongly on the functional, and whose real carriers often hop as small polarons."}, "notes": ["A carrier's mass is the harmonic mean over directions.", "The distance to the next band is the least at one k-point, among the states within 0.1 eV of the edge.", "Coordinates of k are in the reciprocal axes of the conventional cell.", "The remaining notes are on the crystal's structure and ground state.", "In a crystal of molecules, the gap in r²SCAN+rVV10 was typically 35 to 45% narrower than by G₀W₀ in our tests."], "structure": {"cell": {"a": 16.663, "c": 7.97}, "sites": [["Tl", "3a", 0, 0, -0.0076], ["B", "3a", 0, 0, 0.4485], ["C", "9b", 0.0864, 0.9136, 0.5033], ["C", "9b", 0.1133, 0.8867, 0.2409], ["C", "9b", 0.118, 0.882, 0.9261], ["C", "9b", 0.1273, 0.8727, 0.4123], ["C", "9b", 0.1449, 0.8551, 0.0907], ["C", "9b", 0.1721, 0.8279, 0.4805], ["C", "18c", 0.1007, 0.3514, 0.0964], ["N", "9b", 0.0512, 0.9488, 0.3944], ["N", "9b", 0.0673, 0.9327, 0.2331], ["N", "9b", 0.2091, 0.7909, 0.5379], ["H", "3a", 0, 0, 0.5993], ["H", "9b", 0.0805, 0.9195, 0.6368], ["H", "9b", 0.143, 0.857, 0.8231], ["H", "18c", 0.023, 0.3818, 0.7499], ["H", "18c", 0.0428, 0.1931, 0.9143], ["H", "18c", 0.1167, 0.3907, 0.2131], ["H", "18c", 0.128, 0.4009, -0.0072]], "relaxed_in": "r²SCAN+rVV10", "starting_structure": "a measured one from the Crystallography Open Database"}, "values": {"electron_mass_mₑ": 8.1, "electron_masses_by_direction_mₑ": {"in the ab plane": 5.9, "along c": 32}, "electron_density_of_states_mass_mₑ": 9.9, "effective_density_of_conduction_states_at_300_K_per_cm3": 7.9e+20, "conduction_bottom_at": "zone-boundary point k = (0, 1, 0.5)", "distance_to_the_next_conduction_band_eV": 0.0, "hole_mass_mₑ": 1.5, "hole_masses_by_direction_mₑ": {"in the ab plane": 1.1, "along c": 3.9}, "hole_density_of_states_mass_mₑ": 1.6, "effective_density_of_valence_states_at_300_K_per_cm3": 4.9e+19, "valence_top_at": "zone-boundary point k = (0, 1, 0.5)", "distance_to_the_next_valence_band_eV": 0.45}, "ground_state": {"method": "r²SCAN+rVV10", "program": "dft", "energy_above_hull_meV_per_atom": 193, "magnetic_order": "none"}, "notes_on_the_results": {"notes": ["Two bands meet at the conduction bottom, to within 5 meV."]}, "run_times": {"this_property": ["r²SCAN+rVV10 single point with band energies, 5 runs (66 atoms, 3×3×3 k-mesh): from 15 s (bands at 19 k-points) to 92 s (bands at 320 k-points) on 16 vCPUs (AMD EPYC), summing to 4.2 min.", "BoltzTraP2, band interpolation and Boltzmann transport (66 atoms, 5 bands, 148 irreducible k-points): 4 s on 4 vCPUs (Intel Xeon).", "Together these used 67 vCPU-minutes."]}}